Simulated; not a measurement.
{"formula": "Np3CmO8", "space_group": "R-3m", "property": "refractive index and optical absorption", "method": {"name": "r²SCAN by independent particles, moved to HSE06's gap, without excitons, local fields, phonons or spin–orbit coupling", "program": "dft", "known_error": "We have no test on magnets, and in our tests on 54 other crystals with direct gaps over 1.2 eV, it missed the refractive index measured below the gap by 3% on average."}, "notes": ["Spin–orbit coupling, which is left out, splits a partly filled f shell, and may change the gap and this spectrum markedly.", "The onsets share the error of HSE06's gap. In our tests on four magnetic dioxides of actinides, HSE06 missed the measured gap by 0.3 eV on average.", "The remaining notes are on the crystal's structure and ground state.", "Nearly all the compounds of Cm from which the hull is built are copies of like elements' compounds, so a missing competing phase is likelier than usual.", "A partly filled 5f shell has several states in r²SCAN, and a calculation can end in one that is up to 0.1 eV per atom above the lowest, with another gap and another ranking of the magnetic orders.", "The ground state's moments on neptunium are the spins alone, without the orbital moments that spin–orbit coupling brings. The real moments on neptunium, and their order, may be quite different, or they may vanish.", "r²SCAN puts the filled 5f levels of neptunium too high and the empty ones too low, so the real gap may be much wider than r²SCAN's, as it was by 1.5 to 2 eV in our tests of three dioxides.", "The ground state's two gaps alone don't show whether spin–orbit coupling has inverted the bands.", "r²SCAN can choose the wrong magnetic order, or give one to a crystal that really has none."], "caution": "Some of these results are doubtful; see the notes after them.", "structure": {"cell": {"a": 3.868, "c": 37.002}, "sites": [["Np", "3a", 0, 0, 0], ["Np", "6c", 0, 0, 0.2501], ["Cm", "3b", 0, 0, 0.5], ["O", "6c", 0, 0, 0.0617], ["O", "6c", 0, 0, 0.1917], ["O", "6c", 0, 0, 0.3125], ["O", "6c", 0, 0, 0.4328]], "relaxed_in": "r²SCAN", "starting_structure": "a guess, made by putting other elements into another crystal's structure, with its cell estimated from like compounds, by learned potentials and a fit to DFT's volumes"}, "values": {"refractive_index_at_long_wavelengths": 2.68, "electronic_permittivity": 7.2, "refractive_index_at_589_nm": 1.9, "refractive_index_at_589_nm_by_polarisation": {"across c": 1.45, "along c": 2.59}, "birefringence_at_long_wavelengths": 0.364, "birefringence_at_589_nm": 1.428, "abbe_number": null, "onset_of_direct_absorption_at_1_per_μm_eV": 1.69, "onset_above_band_gap_eV": 0.06, "onset_of_direct_absorption_at_10_per_μm_eV": 1.72, "direct_absorption_at_589_nm_per_μm": 30, "efficiency_of_an_ideal_solar_cell_0.5_μm_thick_by_direct_absorption_percent": 27.8}, "ground_state": {"method": "r²SCAN", "program": "dft", "energy_above_hull_meV_per_atom": 15, "magnetic_order": "ferromagnetic"}, "notes_on_the_results": {"notes": ["Every transition is moved up by 1.38 eV, which makes the least direct gap 1.69 eV, as in HSE06. The band gap in HSE06 is 1.63 eV, and without phonons nothing is absorbed between the two.", "The transition across r²SCAN's least direct gap is forbidden or nearly so: its Kane energy 2|p|²/m is under 0.01 eV. No transition at that point up to 3.0 eV higher has a mean Kane energy of 1 eV. But absorption is strong just above that gap, so the transition across the least direct gap doesn't describe the edge.", "The polarisations' onsets lie close together: their spread, from where one reaches 1 per μm to where all do, is 0.02 eV.", "Up to 9 eV, the mean ε₂, smoothed by 0.1 eV, has peaks of 9.9 at 1.9 eV, 3.8 at 3.1 eV, 1.8 at 4.2 eV and 5.2 at 7.2 eV.", "Light of 589 nm lies above the direct gap, so the index there is the real part of a complex one, which we haven't tested and which can change fast with the wavelength. The mean index doesn't rise from 656 nm to 486, where it is 2.60 and 2.34, so it has no Abbe number.", "Sunlight (AM1.5G) offers 24.5 mA/cm² above the band gap of 1.63 eV, of which a film 500 nm thick on a mirror, with no reflection at its front, absorbs 22.7 by direct transitions. With only the radiative loss of a perfect absorber with that gap, a film's efficiency would be 27.8%. That is as uncertain as the absorption near the edge.", "The shift exceeds the gap that it corrects, so the strength of the absorption near the edge is uncertain. Where that absorption is strong, the index is uncertain too, even at long wavelengths. In a magnet one shift for all transitions is crude, and those within an ion's own shell, which colour many such crystals, are missing. Its magnetic order, with its orbitals, has less symmetry than the given structure, and so adds to any difference between polarisations. Domains, or warmth, would average that part out. With Np and Cm, spin–orbit coupling could lower the edge by anything from almost nothing to about 1.2 eV, and no value from this spectrum is corrected for that. If p, d or f levels of Np and Cm form a band edge, spin–orbit coupling mixes them, which can brighten a weak or forbidden transition, though not one that parity forbids. r²SCAN misplaces the f levels of Np and Cm, so the transitions from or to them are unreliable.", "The order of its spins splits polarisations that the given structure makes alike, so the spread of the onsets is unsure, and the birefringence may owe something to that order.", "The remaining notes are on the crystal's structure and ground state.", "The crystal lies 15 meV per atom above another structure of this formula, one built by analogy in space group Cmmm.", "A distortion to a lower symmetry strains the crystal by up to 0.9% and shifts atoms by up to 0.07 Å, which is averaged out in the structure that is given."]}, "run_times": {"this_property": ["HSE06 single point with band energies, 2 runs (24 atoms, 30 k-points, bands at 10 k-points, spin-polarised): 15 to 17 min each on 16 vCPUs (Intel Xeon).", "PBEsol+U single point, 2 runs (24 atoms, 8 k-points, spin-polarised): 34 s to 5.3 min each on 4 vCPUs (Intel Xeon).", "PBEsol+U search for the lowest filling of the orbitals (24 atoms, 8 k-points, spin-polarised, light settings): 4.8 min on 4 vCPUs (Intel Xeon).", "r²SCAN single point with independent-particle optics, 2 runs (24 atoms, 140 k-points, spin-polarised): 3.5 min (1 k-point for the optics, 124 empty bands) and 31 min (166 empty bands, k·p interpolation between the k-points) on 16 vCPUs (Intel Xeon).", "Together these used 18 vCPU-hours."]}}